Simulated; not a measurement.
{"formula": "ZnVRhO4", "space_group": "I4_1/amd", "property": "random alloy", "of": {"alloy": "Zn(V1-xRhx)2O4", "x": 0.5}, "method": {"name": "r²SCAN+U (U = 1 eV on V) on a special quasirandom cell of 56 atoms, at 0 K and without the entropy of mixing; the gap is HSE06's without spin–orbit coupling, from that cell's highest filled level to its lowest empty one", "program": "The DFT code, and icet 4.0 for the arrangement", "known_error": "In our tests on seven magnetic oxides of Ti or V, HSE06's gap was 0.9 to 2.2 eV wider than the measured one."}, "notes": ["The gap is that of one small arrangement, whose outermost levels may lie on a few atoms, so it can differ in a larger cell.", "r²SCAN+U can choose the wrong magnetic order for an end member, or give one to a crystal that really has none.", "The distances are means over each shared site's 6 nearest atoms.", "The formation energy is relative to hcp Zn, fcc Rh, V's fitted energy and O₂'s fitted energy.", "Our list of phases has no other structure of this formula, so none was compared."], "values": {"band_gap_eV": 2.74, "mixing_energy_meV_per_atom": -1.7, "interaction_parameter_eV_per_shared_site": -0.023, "formation_energy_eV_per_atom": -1.786, "net_spin_moment_μB_per_atom": 0.0, "mean_sizes_of_spin_moments_in_atomic_spheres_μB": {"V": 1.53}, "density_g_per_cm3": 6.21, "volume_Å3_per_atom": 10.82, "volume_above_vegards_law_percent": -0.1, "mean_nearest_neighbour_distances_Å": {"V–O": 2.03, "Rh–O": 2.05}}, "structure": {"origin_choice": 2, "cell": {"a": 5.995, "c": 8.429}, "sites": [["Zn", "4a", 0, 0.75, 0.125], [{"V": 0.5, "Rh": 0.5}, "8d", 0, 0, 0.5], ["O", "16h", 0, 0.0191, 0.2593]], "relaxed_in": "r²SCAN+U", "starting_structure": "one between the relaxed ZnV2O4 and ZnRh2O4, both begun in the structure of ZnV2O4, which is a measured one from the Crystallography Open Database"}, "ground_state": {"method": "r²SCAN+U", "program": "dft", "energy_above_hull_meV_per_atom": 24}, "notes_on_the_results": {"notes": ["Among measured and predicted phases the hull is of Zn2V2O7 (C2/c), ZnRh2O4 (Fd-3m), RhVO4 (P2_1) and Rh, and lies 26 meV per atom below the end members in this structure, from which the mixing energy is taken.", "The cell's spins were started in the antiferromagnetic order that was found for ZnV2O4, with its ions' orbitals filled as in the end members. No other start was tried, so a lower state may exist, and a real alloy's spins may be disordered. The mixing energy is taken from each end member's own lowest state, which for ZnRh2O4 has no moments.", "The structure is the supercell's average, in ZnV2O4's symmetry, and the atoms lie up to 0.10 Å from its sites. A learned potential took the relaxation's first steps, and DFT finished it."]}, "run_times": {"this_property": ["r²SCAN+U single point (14 atoms, 4×4×4 k-mesh, spin-polarised): 6 s on 4 vCPUs (AMD EPYC 9R45).", "r²SCAN+U search for the lowest filling of the orbitals, 3 runs (spin-polarised, light settings): from 15 s (28 atoms, 8 k-points) to 2.3 min (14 atoms, 16 k-points) on 4 vCPUs (Intel Xeon), summing to 4.6 min.", "r²SCAN+U single point, 15 runs: from 5 s (14 atoms, 4×4×4 k-mesh, light settings) to 64 s (14 atoms, 4×4×4 k-mesh, spin-polarised) on 4 vCPUs, summing to 6.3 min.", "r²SCAN+U single point, 2 runs (spin-polarised): 12 s (28 atoms, 32 k-points, light settings) and 7.8 min (56 atoms, 96 k-points) on 16 vCPUs (AMD EPYC).", "r²SCAN+U relaxation, 3 runs (14 atoms, 5×5×5 k-mesh, spin-polarised): from 17 s (3 steps) to 49 s (10 steps) on 4 vCPUs (Intel Xeon), summing to 1.8 min.", "r²SCAN+U relaxation, 2 runs (spin-polarised, 2 steps): 4 s (14 atoms, 288 k-points) and 4 s (28 atoms, 150 k-points) on one H100 GPU.", "r²SCAN+U relaxation, 2 runs (spin-polarised): 30 s (28 atoms, 36 k-points, 9 steps) and 12 min (56 atoms, 3×3×3 k-mesh, 6 steps) on 16 vCPUs.", "r²SCAN+U single point with band energies, 3 runs (28 atoms, 150 k-points, spin-polarised): from 41 s (bands at 10 k-points) to 87 s (bands at 54 k-points) on 4 vCPUs (AMD EPYC 9R45), summing to 2.9 min.", "r²SCAN+U single point with band energies, 2 runs (56 atoms, 96 k-points, spin-polarised): 7.9 min (bands at 14 k-points) and 9.0 min (bands at 96 k-points) on 16 vCPUs (AMD EPYC).", "The learned potential PET-MAD, first guess at the structure, which DFT may not use (28 atoms): 10 s on 4 vCPUs (Intel Xeon).", "r²SCAN single point, 4 runs: from 9 s (14 atoms, 6×6×6 k-mesh) to 40 s (28 atoms, 36 k-points, spin-polarised) on 4 vCPUs (AMD EPYC), summing to 96 s.", "r²SCAN relaxation, 2 runs (28 atoms, 36 k-points): 12 s (5 steps) and 13 s (6 steps) on 16 vCPUs (AMD EPYC).", "r²SCAN single point with band energies, 3 runs (14 atoms, 6×6×6 k-mesh): from 8 s (bands at 17 k-points) to 11 s (bands at 32 k-points) on 4 vCPUs (AMD EPYC), summing to 28 s.", "The learned potential PET-OMat, relaxations of the shaken end members, with the choice of their supercell (56 atoms): 21 s on 4 vCPUs (Intel Xeon).", "icet and the learned potential PET-OMat, search for a special quasirandom structure, and its relaxation to start DFT from (56 atoms): 27 s on 4 vCPUs (Intel Xeon).", "HSE06 single point with band energies (56 atoms, 12 k-points, bands at 3 k-points, spin-polarised): 5.2 min on 32 vCPUs (AMD EPYC).", "Together these used 14 vCPU-hours and 8 s of an H100.", "Its runs, timed or not, include those on its pure end members."]}}